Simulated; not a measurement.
{"step": "Cu(Cp)* → Cu(cyclo[CCHCHCHCH])* + H*", "abbreviations": {"Cp": "cyclopentadienyl, C5H5"}, "face": "Cu(111)", "about": "Part of a network of reactions for the thermal atomic layer deposition of Cu on itself. The slab was cut from the crystal at rev-vdW-DF2's lattice (a = 3.608 Å), and is 6.2 Å thick, with its lowest 50% of atoms held. In rev-vdW-DF2's tests of this slab with Cl, CO and an adatom, a finer k-mesh than the energies' moved an energy of adsorption by up to 0.02 eV (1.4%), a wider cell (where the site was the same) by 0.03 eV (2.2%), and more held layers by 0.04 eV (3.0%), where the percentages are of those energies' mean size.", "method": "Plane-wave PAW DFT in our DFT code. rev-vdW-DF2 made the structures and vibrations, from starts that learned potentials proposed, and r²SCAN+rVV10, optB88-vdW and RPBE are single points on those structures. optB88-vdW is close kin to rev-vdW-DF2, so their agreement shows little, and RPBE has no dispersion, so it binds large fragments too weakly. A star marks what is adsorbed. Each fragment is alone in its cell on a clean face, where a film that grows is crowded and rough. Energies are electronic, with no zero-point energy unless they say so. The slab is Cu64, with its lowest 32 atoms held, in a cell of 0.90 nm² by 22.5 Å, with a dipole correction. Its k-mesh is 2×2 shifted for structures and 4×4 shifted for energies, which are extrapolated from a Gaussian smearing of 0.2 eV. Each energy had a search for lower electronic states. rev-vdW-DF2's also tested for a magnet, and the other methods have spin only where it found one. Wavenumbers are with the slab held still, so by the reduced mass the stretch of a bond to one of its atoms is too low, by up to about half where that atom is much the lighter. Reactants and products are each at their lowest found, and apart, from runs that aren't among those timed here. Atoms count as bonded within 1.22 times the sum of their covalent radii plus 0.1 Å, and hollows of different stacking aren't told apart.", "search": "The learned potential PET-MAD began 18 scans and 40 guesses with the bonds half made, and refined the lowest, which it also tried at 24 other places. Another learned potential climbed from 32 copies of the lowest tops. DFT tried 2 of the lowest paths, and a lower one may exist. Moves between sites and conformers are taken to be faster than the step. One calculator jumped between all these structures, which is the likely cause of any warning on its trajectory's energy.", "known_errors": ["Against 15 barriers of small molecules on Ru, Rh, Ir and NiAl, derived from measurements (three are those of functionals that match molecular beams, one of them RPBE), the mean absolute error was 0.41 eV (46% of the mean size) in rev-vdW-DF2, 0.50 (55%) in r²SCAN+rVV10, 0.35 (39%) in optB88-vdW and 0.16 (18%) in RPBE. On average rev-vdW-DF2 put the 7 from the gas 0.56 eV (77%) too low, the 5 splittings on the surface 0.29 eV (31%) too low and the 3 recombinations 0.28 eV (22%) too high. In rev-vdW-DF2, 29 differences between them of over 0.2 eV (0.87 on average) were 58% off, and 86% had the right sign. So rev-vdW-DF2 missed our pass mark (0.2 eV and 25%, with differences under 50% off and 85% right in sign). RPBE met it. Trends between faces are barely tested. No measured case had a halogen, a precursor or a large ligand, or was on Mo or a silicide.", "In all 26 whole reactions that were checked against tabulated enthalpies (of metal halides, carbonyls and RuO₄), all four methods put the way from the gaseous precursor to the film too far uphill, by a mean 1.6 to 1.9 eV a molecule (47% to 57% of the mean size). Their spread doesn't show this error, and how it's shared among the steps is unknown.", "A random 162 steps were searched again on PET-MAD alone, about three times as hard and from another seed. In rev-vdW-DF2 its top was over 0.1 eV lower (about 14% of a typical barrier) in 24, and that much higher in 11. Only 10 of the lower ones were converged saddles that lead to the products, and those were at most 0.5 eV lower.", "As a test of the program alone, VASP made r²SCAN+rVV10 single points on the same structures for 1099 steps of smaller fragments without spin. Its barriers differed from our DFT code's by a mean 0.004 eV (0.6% of their mean size), and by at most 0.03."], "outcome": "The top is a saddle that was converged on DFT's forces, with a negative curvature along its mode. DFT relaxations from its two sides gave the structures before and after it. Those could stop at 0.05 eV/Å, so either may be a shelf and no true minimum.", "top_above_the_reactants_eV": {"rev-vdW-DF2": 1.58, "r²SCAN+rVV10": 1.51, "optB88-vdW": 1.69, "RPBE": 2.14, "range": "0.63 eV, 36% of their mean size (0.18 eV without RPBE)"}, "reaction_energy_eV": {"rev-vdW-DF2": 0.73, "r²SCAN+rVV10": 0.53, "optB88-vdW": 0.82, "RPBE": 1.43, "range": "0.90 eV, 103% of their mean size (0.29 eV without RPBE)", "signs": "agree"}, "rates": {"about": "By transition-state theory, at kT/h over the highest in free energy of the top and the two sides, with no tunnelling, diffusion or count of equivalent paths. Where two fragments meet, a constant is per site, and is to be multiplied by both coverages. The adsorbate's atoms vibrate harmonically on a rigid slab, with imaginary modes and those under 50 cm⁻¹ raised to that, which understates the entropy of what is loosely bound.", "°C": [200, 300, 400], "forward": {"rev-vdW-DF2_zero_point_change_to_the_top_eV": -0.23, "rev-vdW-DF2_prefactor_over_the_top_at_300_°C_per_s": "3.1e+12", "log10_rate_constant_per_s": {"rev-vdW-DF2": [-2.1, 0.6, 2.4], "r²SCAN+rVV10": [-1.3, 1.2, 3.0], "optB88-vdW": [-3.2, -0.4, 1.6], "RPBE": [-8.0, -4.3, -1.8], "range": [6.7, 5.5, 4.8], "range_without_RPBE": [1.9, 1.6, 1.4]}}, "backward": {"rev-vdW-DF2_zero_point_change_to_the_top_eV": -0.06, "rev-vdW-DF2_prefactor_over_the_top_at_300_°C_per_s": "2.3e+13", "log10_rate_constant_per_s": {"rev-vdW-DF2": [4.8, 6.4, 7.5], "r²SCAN+rVV10": [3.5, 5.3, 6.6], "optB88-vdW": [4.6, 6.2, 7.4], "RPBE": [6.4, 7.7, 8.6], "range": [2.9, 2.4, 2.0], "range_without_RPBE": [1.3, 1.1, 0.9]}}}, "in_rev-vdW-DF2": {"apart": {"Cu(Cp)*": "Cu to 3 Cu", "Cu(cyclo[CCHCHCHCH])*": "Cu to 3 Cu; C to 1 Cu (×3)", "H*": "H to 3 Cu"}, "along_the_path": {"before": {"eV_against_the_top_on_the_structures_mesh": -1.43, "parting_C2–H3_Å": 1.09, "bonded": "Cu to 3 Cu; C to 1 Cu"}, "top": {"eV_against_the_top_on_the_structures_mesh": 0.0, "parting_C2–H3_Å": 1.77, "bonded": "Cu to 3 Cu; C to 1 Cu (×2); H to 1 Cu"}, "after": {"eV_against_the_top_on_the_structures_mesh": -0.63, "parting_C2–H3_Å": 2.88, "bonded": "Cu to 3 Cu; C to 2 Cu; H to 3 Cu; C to 1 Cu (×2)"}}, "at_the_top": {"bonds_to_the_slab_Å": {"Cu1–Cu(s)": [2.34, 2.43, 2.57], "C2–Cu(s)": [2.01], "H3–Cu(s)": [1.57], "C4–Cu(s)": [2.27]}, "own_bonds_Å": {"C2–C4": 1.44, "Cu1–C6": 2.3, "C4–C6": 1.43, "Cu1–C8": 2.06, "C6–C8": 1.42, "C2–C10": 1.43, "C8–C10": 1.44}, "bader_charge_e": -0.38, "bader_charges_e": {"Cu1": 0.22, "C2": -0.28, "C4": -0.13, "C6": -0.09, "C8": -0.14, "C10": -0.1}, "work_function_eV": {"clean": 5.02, "with_it": 4.36}, "d_band_centre_of_the_bonded_atoms_when_clean_eV": -2.44, "largest_move_of_a_slab_atom_Å": 0.14, "wavenumbers_cm-1": "1072i 54 68 97 128 146 157 162 237 312 398 563 586 651 727 757 800 808 826 989 994 1031 1077 1153 1266 1276 1336 1381 1517 3058 3084 3098 3127", "structure_Å": "Cu1 0.00 0.00 1.89; C2 -1.97 2.43 1.77; H3 -2.75 3.94 1.28; C4 -0.69 2.85 2.29; H5 -0.29 3.86 2.24; C6 -0.23 1.87 3.22; H7 0.64 1.97 3.86; C8 -1.22 0.85 3.32; H9 -1.28 0.09 4.10; C10 -2.29 1.19 2.42; H11 -3.25 0.68 2.37; Cu(s) -0.37 -1.50 0.02; Cu(s) -1.70 0.69 0.10; Cu(s) 0.99 0.72 -0.11; Cu(s) -2.93 2.93 0.08; Cu(s) -0.29 2.89 0.06"}}, "doubts": ["Some of these results are doubtful; see the notes after them."], "notes_on_the_results": {"doubts": ["Cu(cyclo[CCHCHCHCH])* has a ring that lies on the slab, and holds its Cu by only one carbon, so it's well on the way to splitting."]}, "run_times": ["a search for a fragment's poses with the learned potential PET-MAD (75 atoms): 549 s on 16 vCPUs (AMD EPYC).", "a search for a step's saddles with the learned potential PET-MAD (75 atoms): 1,148 s on 16 vCPUs (Intel Xeon).", "rev-vdW-DF2 search for a saddle and its ends in our DFT code, with the learned potential PET-MAD choosing the steps (75 atoms): 467 s on 16 vCPUs (AMD EPYC).", "rev-vdW-DF2 relaxation of a slab in our DFT code (64 atoms): 33 s on 16 vCPUs (AMD EPYC).", "rev-vdW-DF2 single point on a slab in our DFT code, with a search for lower electronic states, 3 runs (64 to 75 atoms): 61 to 704 s each on 16 vCPUs (AMD EPYC, Intel Xeon).", "r²SCAN+rVV10 single point on a slab in our DFT code, with a search for lower electronic states, 2 runs (64 to 75 atoms): 156 to 177 s each on 16 vCPUs (AMD EPYC).", "optB88-vdW single point on a slab in our DFT code, with a search for lower electronic states, 2 runs (64 to 75 atoms): 51 to 144 s each on 16 vCPUs (AMD EPYC, Intel Xeon).", "RPBE single point on a slab in our DFT code, with a search for lower electronic states, 2 runs (64 to 75 atoms): 42 to 148 s each on 16 vCPUs (AMD EPYC, Intel Xeon).", "searches for saddles and their ends with a learned potential, and not DFT (75 atoms): 17 s on one shared H100.", "rev-vdW-DF2 force constants of an adsorbate by finite differences in our DFT code, 2 runs (75 atoms): 455 to 560 s each on 16 vCPUs (AMD EPYC)."]}